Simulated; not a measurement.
{"formula": "CsIn4I5", "space_group": "C2/m", "property": "orbital make-up of the electronic states", "method": {"name": "r²SCAN+rVV10, with Löwdin's projections of the states", "program": "our DFT code", "known_error": "In our tests on 61 crystals, our DFT code and VASP agreed within 0.05 eV on a centre and 1 point on a share nine times in ten, but another choice of orbitals often changes a share by 10 to 60% of itself, and typically moves a centre by 0.1 eV, or by 0.3 for an early metal's d and 0.7 for a metal's p."}, "notes": ["Our DFT code projects the states on free atoms' orbitals, made orthogonal by Löwdin's method, and our own script averages over energy, so counts and shares are approximate.", "A shell's centre is the mean energy of the middle 80% of its filled states, over all its element's atoms, and its marks are the means around their 10% and 90% points. Its count includes its share of the bonds, so a formally empty shell has one too.", "Energies are from the valence-band top, and states are counted down to −17 eV. A shell may have gaps between its marks, so its centre is a mean and needn't be a level. Weight in a distant band can pull a mark far out, and the centre too.", "The shares of the highest filled and the lowest empty state are means over any states that are degenerate with them. Those within 0.3 eV can differ, since a flatter band nearby can outweigh that state.", "The rest of the states lies in shells that aren't named, such as most elements' outer s, or in no orbital, as between the atoms. Most metals' empty p shells aren't projected on, so their neighbours' counts and shares take in part of that weight.", "The empty d shell of Cs isn't projected on, so the other atoms' shares take in part of that weight.", "These states are calculated without spin–orbit coupling, which would split Cs 5p, I 5p and In 5p.", "The remaining notes are on the crystal's structure and ground state.", "The gap of a halide in r²SCAN+rVV10 is typically 25 to 35% too narrow, by our tests."], "values": {"filled_shells": {"Cs 5p": {"electrons_per_atom": 6.0, "centre_eV": -8.55, "lower_mark_eV": -8.6, "upper_mark_eV": -8.5}, "In 5s": {"electrons_per_atom": 1.9, "centre_eV": -3.11, "lower_mark_eV": -4.8, "upper_mark_eV": -0.4}, "In 5p": {"electrons_per_atom": 1.0, "centre_eV": null, "lower_mark_eV": null, "upper_mark_eV": -1.5}, "I 5p": {"electrons_per_atom": 5.3, "centre_eV": -2.37, "lower_mark_eV": -4.1, "upper_mark_eV": -1.0}}, "shares_within_0.3_eV_of_the_valence_band_top_percent": {"I 5p": 52, "In 5s": 43, "In 5p": 3, "the rest": 2}, "shares_within_0.3_eV_of_the_conduction_band_bottom_percent": {"In 5p": 80, "I 5p": 4, "In 5s": 1, "the rest": 16}, "shares_of_the_highest_filled_state_percent": {"I 5p": 50, "In 5s": 46, "In 5p": 1, "the rest": 3}, "shares_of_the_lowest_empty_state_percent": {"In 5p": 83, "I 5p": 2, "In 5s": 1, "the rest": 15}}, "structure": {"cell": {"a": 16.394, "b": 4.977, "c": 12.319, "beta": 119.65}, "sites": [["Cs", "2a", 0, 0, 0], ["In", "4i", 0.2032, 0, 0.7888], ["In", "4i", 0.4054, 0, 0.601], ["I", "2c", 0, 0, 0.5], ["I", "4i", 0.2057, 0, 0.3228], ["I", "4i", 0.3843, 0, 0.1091]], "relaxed_in": "r²SCAN+rVV10", "starting_structure": "a calculated one from the Alexandria database"}, "ground_state": {"method": "r²SCAN+rVV10", "program": "our DFT code", "energy_above_hull_meV_per_atom": 70, "magnetic_order": "none"}, "notes_on_the_results": {"notes": ["Part of In 5p lies far down, among the s bands, which pull its lower mark down to −12.5 eV, and can pull its centre too, which comes out at −3.85 eV, so neither is given as a value.", "The highest energy at which Cs 5p holds most of the states is −8.47 eV, and the next band begins 3.40 eV above that."]}, "run_times": {"this_property": ["Our DFT code, r²SCAN+rVV10 single point with density of states (10 atoms, 6×6×6 k-mesh, 12×12×12 k-mesh for the density of states): 2.3 min on 16 vCPUs (Intel Xeon)."]}}